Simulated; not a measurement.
{"formula": "TlScMo2O8", "space_group": "P-3m1", "property": "phonon spectrum", "method": {"name": "harmonic phonons by finite displacements in r²SCAN", "program": "Our DFT code for the forces and phonopy 4.13 for the interpolation, with our own scripts for the force constants and sums", "known_error": "In our tests of r²SCAN, 11 of 136 crystals with a measured structure had an imaginary mode, and in 7 crystals whose lowest mode was at 20i to 73i cm⁻¹, VASP's lay within 9 cm⁻¹ of it."}, "notes": ["The force constants are from frozen waves at 4 distinct wavevectors, on a superlattice that is at least 11 Å across.", "The LO–TO splitting is from Born charges and ε∞ found by perturbation theory in our DFT code with r²SCAN.", "The zone's boundary is listed only where a wave doubles the cell.", "The dispersion's lines are in the reciprocal axes of the conventional cell, and run from Γ up to the wave that doubles the primitive cell. A point with * is interpolated, which is least sure for the lowest branches, and can make a real mode imaginary. At ζ = 0 the longitudinal modes have their shift for that direction. A mode with * that lies below the lowest calculated one may be the interpolation's own error.", "A negative frequency is an imaginary one.", "The vibrations are calculated without spin–orbit coupling, which can shift them with such heavy atoms.", "The remaining notes are on the crystal's structure and ground state.", "A real form can lie above another if it is made at high pressure or temperature. DFT can also misrank two forms, as r²SCAN puts rutile above anatase, and hcp Co above bcc.", "In a wide-gap oxide of Ti, V, Nb, Ta, Mo or W, the gap in r²SCAN is typically 0 to 15% below the measured edge of absorption, by our tests."], "caution": "Some of these results are doubtful; see the notes after them.", "structure": {"cell": {"a": 5.815, "c": 7.42}, "sites": [["Tl", "1a", 0, 0, 0], ["Sc", "1b", 0, 0, 0.5], ["Mo", "2d", "1/3", "2/3", 0.2545], ["O", "2d", "1/3", "2/3", 0.0225], ["O", "6i", 0.1658, 0.8342, 0.3311]], "relaxed_in": "r²SCAN", "starting_structure": "a calculated one from the Materials Project"}, "values": {"has_imaginary_modes": true, "most_imaginary_frequency_cm-1": -18, "most_imaginary_at": "A", "highest_frequency_cm-1": 986, "optical_frequencies_at_gamma_cm-1": [30, 30, 38, 59, 60, 60, 108, 120, 120, 148, 148, 151, 254, 254, 278, 293, 293, 326, 326, 345, 345, 350, 351, 351, 354, 789, 789, 791, 791, 874, 943, 970, 983], "frequencies_at_zone_boundary_cm-1": {"A": [-18, -18, 36, 36, 37, 54, 54, 54, 64, 108, 125, 125, 144, 144, 150, 260, 260, 277, 293, 293, 325, 325, 331, 331, 342, 360, 360, 427, 789, 789, 791, 791, 943, 953, 972, 982], "L": [-14, 36, 49, 50, 58, 62, 92, 112, 117, 136, 141, 144, 145, 159, 190, 249, 262, 266, 279, 282, 293, 319, 332, 342, 346, 348, 364, 367, 792, 794, 823, 885, 890, 961, 970, 974], "M": [19, 20, 31, 45, 46, 54, 97, 120, 120, 121, 121, 154, 156, 174, 190, 256, 257, 267, 277, 279, 292, 314, 334, 342, 343, 357, 361, 376, 792, 794, 809, 887, 895, 964, 968, 986]}, "dispersion_cm-1": {"(ζ, 0, 0)": {"ζ = 0": [0, 0, 0, 30, 36, 38, 59, 60, 60, 108, 120, 122, 148, 148, 151, 254, 278, 283, 293, 326, 326, 328, 345, 345, 350, 351, 354, 366, 789, 791, 791, 874, 941, 943, 970, 983], "ζ = 1/4*": [21, 23, 30, 44, 50, 53, 79, 89, 93, 118, 134, 140, 146, 149, 154, 257, 273, 282, 282, 301, 311, 328, 338, 339, 343, 352, 355, 377, 790, 793, 801, 878, 914, 960, 969, 985], "ζ = 1/2": [19, 20, 31, 45, 46, 54, 97, 120, 120, 121, 121, 154, 156, 174, 190, 256, 257, 267, 277, 279, 292, 314, 334, 342, 343, 357, 361, 376, 792, 794, 809, 887, 895, 964, 968, 986]}, "(ζ, ζ, 0)": {"ζ = 0": [0, 0, 0, 30, 36, 38, 59, 60, 60, 108, 120, 122, 148, 148, 151, 254, 278, 283, 293, 326, 326, 328, 345, 345, 350, 351, 354, 366, 789, 791, 791, 874, 941, 943, 970, 983], "ζ = 1/3*": [-23, 26, 26, 45, 92, 92, 99, 110, 110, 128, 128, 144, 170, 176, 176, 260, 265, 265, 271, 296, 296, 298, 326, 326, 343, 360, 360, 379, 796, 796, 809, 890, 890, 966, 966, 983], "ζ = 1/2": [19, 20, 31, 45, 46, 54, 97, 120, 120, 121, 121, 154, 156, 174, 190, 256, 257, 267, 277, 279, 292, 314, 334, 342, 343, 357, 361, 376, 792, 794, 809, 887, 895, 964, 968, 986]}, "(0, 0, ζ)": {"ζ = 0": [0, 0, 0, 30, 30, 38, 60, 60, 81, 108, 120, 120, 148, 148, 151, 254, 254, 278, 293, 293, 326, 326, 345, 345, 350, 351, 351, 421, 789, 789, 791, 791, 943, 951, 972, 983], "ζ = 1/4*": [10, 10, 28, 28, 32, 38, 57, 57, 76, 108, 123, 123, 146, 146, 151, 257, 257, 277, 293, 293, 325, 325, 337, 337, 346, 357, 357, 424, 789, 789, 791, 791, 943, 952, 972, 983], "ζ = 1/2": [-18, -18, 36, 36, 37, 54, 54, 54, 64, 108, 125, 125, 144, 144, 150, 260, 260, 277, 293, 293, 325, 325, 331, 331, 342, 360, 360, 427, 789, 789, 791, 791, 943, 953, 972, 982]}}, "density_of_states": {"bin_width_cm-1": 50, "percent_of_modes": [10, 11, 15, 6, 0, 15, 13, 8, 0, 0, 0, 0, 0, 0, 0, 6, 3, 3, 2, 8], "percent_imaginary": 0.5}, "mean_frequency_cm-1": null, "zero_point_energy_meV_per_atom": null, "vibrational_entropy_J_per_K_mol_atoms": null, "isochoric_heat_capacity_J_per_K_mol_atoms": null}, "ground_state": {"method": "r²SCAN", "program": "our DFT code", "energy_above_hull_meV_per_atom": 7, "magnetic_order": "none"}, "notes_on_the_results": {"notes": ["There are imaginary modes at 2 of the 4 wavevectors that were calculated. The lowest calculated mode is 18i cm⁻¹ at A. It has 64% of its kinetic energy on Tl and 30% on O, and moves the atoms mostly perpendicular to c. Tl moves furthest. So the crystal would probably distort at 0 K, unless zero-point motion prevents it. Heat can make such a structure stable, which harmonic phonons can't show.", "The optical frequencies at Γ are without the shift of the longitudinal modes, which takes none above the highest.", "The sums over the modes don't count as values, since they need every mode to be real. With every imaginary mode, which is 0.5% of all, taken as a real one of the same size, the sums over the zone give a mean frequency of 350 cm⁻¹, a zero-point energy of 65.1 meV per atom, and at 298 K an entropy of 27.4 and a heat capacity of 19.1 J/(K·mol of atoms). The lowest gap in the spectrum runs from 190 to 249 cm⁻¹.", "The remaining notes are on the crystal's structure and ground state.", "The crystal lies 7 meV per atom above another structure of this formula, one from the Materials Project in space group Pnma."]}, "run_times": {"this_property": ["Our DFT code, r²SCAN single point, 13 runs (12 atoms, 4×4×4 k-mesh): 12 to 23 s each on 4 vCPUs (AMD EPYC), summing to 4.2 min.", "Our DFT code, r²SCAN single point, 29 runs (24 atoms, 32 k-points): 9 to 14 s each on 16 vCPUs (AMD EPYC), summing to 5.8 min.", "Our DFT code, r²SCAN DFPT permittivity and Born charges with their ground state (12 atoms, 48 k-points, further k-points of its own for the field's response): 15 s on 4 vCPUs (Intel Xeon 6975P-C).", "phonopy, phonon spectrum and thermal properties from given force constants (12 atoms): 3 s on 4 vCPUs (AMD EPYC).", "phonopy, phonon density of states from given force constants (12 atoms): 2 s on 4 vCPUs (AMD EPYC).", "phonopy, phonon dispersion from given force constants (12 atoms): 1 s on 4 vCPUs (AMD EPYC).", "Together these used 1.9 vCPU-hours."]}}